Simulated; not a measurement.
{"formula": "La5Pd5Pt2", "space_group": "C2/m", "property": "orbital make-up of the electronic states", "method": {"name": "r²SCAN, with Löwdin's projections of the states", "program": "our DFT code", "known_error": "In our tests on 61 crystals, our DFT code and VASP agreed within 0.05 eV on a centre and 1 point on a share nine times in ten, but another choice of orbitals often changes a share by 10 to 60% of itself, and typically moves a centre by 0.1 eV, or by 0.3 for an early metal's d and 0.7 for a metal's p."}, "notes": ["Our DFT code projects the states on free atoms' orbitals, made orthogonal by Löwdin's method, and our own script averages over energy, so counts and shares are approximate.", "A shell's centre is the mean energy of the middle 80% of its filled states, over all its element's atoms, and its marks are the means around their 10% and 90% points. Its count includes its share of the bonds, so a formally empty shell has one too.", "Energies are from the Fermi level, and states are counted down to −12 eV, or −17 for La 5d. A shell may have gaps between its marks, so its centre is a mean and needn't be a level. Weight in a distant band can pull a mark far out, and the centre too.", "Densities of states are of both spins, and are converged to about 5%, except beside narrow peaks and in dips. Those at the Fermi level are averaged over about 0.1 eV, so beside a steep edge they take in its tail.", "The rest of the states lies in shells that aren't named, such as most elements' outer s, or in no orbital, as between the atoms. Most metals' empty p shells aren't projected on, so their neighbours' counts and shares take in part of that weight.", "The d shell of La is wide enough to take in part of the neighbours' states, so its weight in the filled states and at the Fermi level can be too high.", "The f shell of La is empty in the free atom, so its count is mixed in from other states, and its weight in the filled states and at the Fermi level depends much on the projection.", "These states are calculated without spin–orbit coupling, which would split Pt 5d."], "values": {"filled_shells": {"La 5d": {"electrons_per_atom": 2.0, "centre_eV": -2.54, "lower_mark_eV": -4.5, "upper_mark_eV": -0.3}, "La 4f": {"electrons_per_atom": 0.2, "centre_eV": -2.44, "lower_mark_eV": -4.1, "upper_mark_eV": -0.4}, "Pd 4d": {"electrons_per_atom": 9.3, "centre_eV": -3.15, "lower_mark_eV": -4.3, "upper_mark_eV": -2.0}, "Pt 5d": {"electrons_per_atom": 9.0, "centre_eV": -3.34, "lower_mark_eV": -4.5, "upper_mark_eV": -1.8}}, "states_at_the_fermi_level_per_eV_per_atom": 0.63, "mean_states_per_eV_per_atom_in_ranges_from_the_fermi_level": {"−1.5 to 0 eV": 0.45, "−0.3 to 0 eV": 0.53, "0 to 0.3 eV": 0.68, "0 to 1.5 eV": 0.82}, "shares_at_the_fermi_level_percent": {"La 5d": 56, "Pd 4d": 9, "La 4f": 5, "Pt 5d": 5, "the rest": 25}, "states_at_the_fermi_level_per_eV_per_atom_of_its_element": {"La 5d": 0.85, "La 4f": 0.075, "Pd 4d": 0.14, "Pt 5d": 0.18}}, "structure": {"cell": {"a": 15.846, "b": 4.143, "c": 11.437, "beta": 129.81}, "sites": [["La", "2a", 0, 0, 0], ["La", "4i", 0.1032, 0, 0.4148], ["La", "4i", 0.2047, 0, 0.8246], ["Pd", "2d", 0, 0.5, 0.5], ["Pd", "4i", 0.2758, 0, 0.3378], ["Pd", "4i", 0.4193, 0, 0.1455], ["Pt", "4i", 0.3665, 0, 0.7472]], "relaxed_in": "r²SCAN", "starting_structure": "a calculated one from the Alexandria database"}, "ground_state": {"method": "r²SCAN", "program": "our DFT code", "energy_above_hull_meV_per_atom": 78, "magnetic_order": "none"}, "notes_on_the_results": {"notes": ["Within 1.5 eV of the Fermi level the density of states, per eV and atom and averaged over about 0.1 eV, is highest (1.23) at the upper end of that range. Within 1.5 eV of the Fermi level it is lowest (0.29) at −0.50 eV."]}, "run_times": {"this_property": ["Our DFT code, r²SCAN single point with density of states (12 atoms, 9×9×9 k-mesh, 17×17×17 k-mesh for the density of states): 4.7 min on 16 vCPUs (Intel Xeon)."]}}